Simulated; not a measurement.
{"formula": "NaGaO2", "space_group": "Pna2_1", "property": "point defect", "of": {"defect": "Mg on Na's site"}, "method": {"name": "r²SCAN supercell at one k-point, searched from several starting structures in PBEsol, corrected for its size, and set against HSE06's band edges", "program": "VASP 6.6.1, with our DFT code for the band edges and the permittivity, and pydefect 0.10.1 for the correction"}, "notes": ["Charges from +1 to −1 were calculated, in a supercell of 64 atoms whose images lie 10.5 Å apart. There, at one mean-value k-point, away from Γ, VASP relaxed ten defect structures with PBEsol, and then, with r²SCAN, the best at each charge that the defect held. A relaxation stops, often at its first step in the second functional, once it is predicted to gain under 4 meV more in the first or 8 meV in the second, and that gain is counted. One that runs out of steps may have up to 50 meV left. The size correction (after Kumagai and Oba) uses a static permittivity of 5.3 to 6.8 by axis.", "The remaining notes are on the crystal's structure and ground state.", "The gap in r²SCAN is typically 20 to 30% too narrow, by our tests."], "caution": "Some of these results are doubtful; see the notes after them.", "values": {"host_band_gap_eV": 4.66, "stable_charges": [1, 0], "further_charges_may_be_stable": true, "transition_levels": [{"charges": "+1/0", "above_valence_band_eV": 4.53, "below_conduction_band_eV": 0.13, "kind": "shallow donor"}], "formation_energy_with_fermi_level_at_valence_band_top_eV": {"+1": -3.07, "0": 1.46}, "formation_energy_with_fermi_level_in_mid_gap_eV": -0.74, "growth_for_these_energies": {"favours_the_defect": "most", "chemical_potentials_from_elements_at_0_K_eV": {"Mg": -2.35, "Na": -1.04}, "in_equilibrium_with": ["elemental Ga", "solid MgO from the Materials Project", "solid MgGa₂O₄ from OQMD"]}}, "structure": {"cell": {"a": 5.516, "b": 7.189, "c": 5.284}, "sites": [["Na", "4a", 0.0673, 0.1225, 0], ["Ga", "4a", 0.0639, 0.6262, 0.0159], ["O", "4a", 0.0398, 0.5888, 0.3617], ["O", "4a", 0.1124, 0.1632, 0.4353]], "relaxed_in": "r²SCAN", "starting_structure": "a measured one from the Crystallography Open Database"}, "ground_state": {"method": "r²SCAN", "program": "our DFT code", "energy_above_hull_meV_per_atom": 0, "magnetic_order": "none"}, "notes_on_the_results": {"notes": ["Aligned by the mean electrostatic potential, HSE06's valence-band top lies 0.76 eV below r²SCAN's, and its conduction-band bottom 0.34 eV above r²SCAN's, whose gap is 3.56 eV with the supercell's settings. Unless it is said below, a deep level stays put while those edges move, so its depth changes by that edge's shift.", "The level (+1/0) is shallow: no deeper state of its electron was found by a search that began in PBEsol, and a hydrogen-like model with a calculated band mass of 0.37 free-electron masses binds it by roughly 0.13 eV.", "At a charge of +1, it has 4 O at 2.02 to 2.08 Å, where Na had 4 O at 2.28 to 2.33 Å.", "At a charge of −1 the extra electrons spread widely from each of the search's usual starting structures that settled in PBEsol, whose conduction band lies too low. So four distorted starting structures were relaxed again at a k-point where that band lies 0.85 eV higher. None gave a settled structure with those electrons localised in the gap. A DX centre isn't ruled out.", "O₂ is taken as no richer than at 1000 K and 1 bar, and all else is at 0 K. With the Fermi level less than 3.07 eV above the valence-band top its energy is below zero, so it would form until it had pushed the Fermi level back.", "Only the nearest neighbours are listed, so longer bonds may be left out. HSE06 often makes so wide a gap too narrow, by a few tenths of an eV or, in the widest, by over 2 eV, so levels may lie further from one edge or both than is given, and one just inside the true gap may be missed. The edges' error also passes into the formation energies of charged states, and of those with a shallow or localised carrier."], "on_the_method": {"known_error": "Twenty donors' levels were 0.15 eV from measured ones on average, but the seven deeper than 0.1 eV were 0.4 off and the worst 1.4; formation energies were 0.5 eV off for Schottky and Frenkel pairs, nearly all in halides, and a like calculation of neutral oxygen vacancies was 0.8 eV off."}}, "run_times": {"this_property": ["Our DFT code, r²SCAN single point (16 atoms, 48 k-points): 7 s on 4 vCPUs (AMD EPYC).", "Our DFT code, HSE06 single point with band energies (16 atoms, 36 k-points, bands at 1 k-point): 28 s on 16 vCPUs (Intel Xeon).", "Our DFT code, r²SCAN single point with band energies (16 atoms, 96 k-points, bands at 4 k-points): 17 s on 4 vCPUs (Intel Xeon 6975P-C).", "Our DFT code, r²SCAN DFPT Γ-point phonons, permittivity and Born charges with their ground state (16 atoms, 48 k-points, further k-points of its own for the field's response): 1.7 min on 4 vCPUs (Intel Xeon 6975P-C).", "pydefect, finite-size charge corrections, 9 runs: 2 s each on 4 vCPUs (Intel Xeon), summing to 18 s.", "Its runs, timed or not, include those on the perfect crystal, and any on an element, but not those behind its hull of competing phases."]}}